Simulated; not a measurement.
{"formula": "NaCaYH6", "space_group": "P-6", "property": "spin–orbit splittings at the band edges", "method": {"name": "r²SCAN with spin–orbit coupling", "program": "dft", "known_error": "In our tests on 11 semiconductors with no atom heavier than tellurium, r²SCAN's split-off energies were typically 5% under the measured ones (in Carrier and Wei, arXiv:cond-mat/0403409), while its gaps are usually too narrow, and its spin splittings have had only one test against measurement (Sakano et al., arXiv:1205.3005)."}, "notes": ["The bands, and so the gap, were made self-consistent with spin–orbit coupling, with no atom moved.", "Coordinates of k are in the reciprocal axes of the conventional cell.", "The remaining notes are on the crystal's structure and ground state.", "The gap in r²SCAN is typically 20 to 30% too narrow, by our tests."], "values": {"r²SCAN_gap_without_the_coupling_eV": 3.61, "r²SCAN_gap_with_the_coupling_eV": 3.6, "valence_top_at": "M", "conduction_bottom_at": "near k = (0.33, 0.33, 0.32)", "valence_spin_splitting_meV": 0, "valence_spin_splitting_coefficient_α_eV_Å": "under 0.05", "conduction_spin_splitting_meV": 9}, "structure": {"cell": {"a": 5.812, "c": 3.482}, "sites": [["Na", "1a", 0, 0, 0], ["Ca", "1c", "1/3", "2/3", 0], ["Y", "1f", "2/3", "1/3", 0.5], ["H", "3j", 0.4246, 0.0983, 0], ["H", "3k", 0.0685, 0.6979, 0.5]], "relaxed_in": "r²SCAN", "starting_structure": "a calculated one, made by putting other elements into a structure from the Materials Project or the Crystallography Open Database and relaxing it with the learned potential PET-OMat"}, "ground_state": {"method": "r²SCAN", "program": "dft", "energy_above_hull_meV_per_atom": 0, "magnetic_order": "none"}, "notes_on_the_results": {"notes": ["Without the coupling, neither edge is a threefold level that lies clear of the other bands, so no split-off energy is given.", "Spins at the valence edge: the band's two branches lie within 1 meV of each other. Near M they have no splitting that is linear in k, or one with a coefficient under 0.05 eV Å. The fit gives about 0.008, which is too small to be resolved here.", "Spins at the conduction edge: the band's two branches lie 8.9 meV apart. The edge is a valley away from the k-points at which time reversal makes them meet, so it has no linear coefficient.", "The remaining notes are on the crystal's structure and ground state.", "The crystal's relaxation began in space group P3 with 9 atoms in the primitive cell, and ended within 0.03 Å of the higher symmetry of space group P-6."]}, "run_times": {"this_property": ["r²SCAN+SOC single point with band energies (9 atoms, 112 k-points, with a search for the band edges over many further k-points): 10 s on 16 vCPUs (AMD EPYC)."]}}